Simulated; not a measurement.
{"formula": "ErNiO3", "space_group": "P2_1/c", "property": "magnetic ordering temperature, exchange couplings and magnons", "method": {"name": "r²SCAN linear response, with a classical Monte Carlo", "program": "Our DFT code and UppASD 6.0.2"}, "notes": ["The spins are turned slightly, with all the electrons free to relax, and the energy is mapped on E = −Σ J e·e over pairs of unit vectors, so a positive J favours parallel spins.", "The response leaves out the U with which the crystal was relaxed.", "The Curie–Weiss temperature is much rougher than an ordering temperature, and can have the wrong sign where couplings compete.", "A coupling's neighbours are the number of such pairs that an atom of its first site has, on average.", "An element's sites are numbered as they come in the structure.", "The remaining notes are on the crystal's structure and ground state.", "The measured crystal that matches it was made under high pressure, and may be only metastable at normal pressure.", "Er is calculated as trivalent, with its 4f electrons held in the core, so their moment and levels are left out. Its PAW file is pslibrary's, regenerated with an added f projector that was set by agreement with VASP.", "In our tests on oxides of divalent Mn or Ni, the gap in r²SCAN with a U was mostly too narrow, by up to 1.8 eV.", "r²SCAN+U can choose the wrong magnetic order, or give one to a crystal that really has none."], "structure": {"cell": {"a": 5.126, "b": 5.496, "c": 8.959, "beta": 124.74}, "sites": [["Er", "4e", 0.2281, 0.0768, 0.7495], ["Ni", "2a", 0, 0, 0], ["Ni", "2d", 0.5, 0, 0.5], ["O", "4e", 0.1466, 0.1884, 0.4481], ["O", "4e", 0.2611, 0.7039, 0.4449], ["O", "4e", 0.3635, 0.0334, 0.2563]], "relaxed_in": "r²SCAN+U (U = 2.4 eV on Ni)", "starting_structure": "a measured one from the Crystallography Open Database"}, "values": {"curie_temperature_without_4f_moments_K": 204, "mean_field_temperature_without_4f_moments_K": 323, "curie_weiss_temperature_without_4f_moments_K": -14, "model_keeps_the_order": true, "magnon_bandwidth_meV": 835, "spin_wave_stiffness_meV_Å2": 233, "exchange_stiffness_pJ_per_m": 1.8, "mean_spins_with_what_they_induce_μB": {"Ni1": 1.72, "Ni2": 0.28}, "chief_couplings": [{"pair": "Ni1–Ni2", "distance_Å": 3.68, "neighbours": 2, "J_meV": 16.6}, {"pair": "Ni1–Ni2", "distance_Å": 3.76, "neighbours": 4, "J_meV": 16.9}, {"pair": "Ni1–Ni1", "distance_Å": 5.13, "neighbours": 2, "J_meV": -2.8}, {"pair": "Ni1–Ni1", "distance_Å": 5.26, "neighbours": 4, "J_meV": -2.1}, {"pair": "Ni1–Ni1", "distance_Å": 5.26, "neighbours": 4, "J_meV": -1.5}, {"pair": "Ni1–Ni1", "distance_Å": 5.5, "neighbours": 2, "J_meV": -1.4}, {"pair": "Ni1–Ni1", "distance_Å": 7.52, "neighbours": 4, "J_meV": -2.8}]}, "measured": ["The measured Néel temperature of its Ni atoms is 144.8 K, from the heat capacity, on single crystals (Klein et al., arXiv:2104.09873, 2021)."], "ground_state": {"method": "r²SCAN+U", "program": "our DFT code", "energy_above_hull_meV_per_atom": 0, "magnetic_order_without_4f_moments": "ferromagnetic"}, "notes_on_the_results": {"notes": ["In this calculation it is an insulator, with a gap of 0.46 eV. That is judged on a k-mesh, between whose points so narrow a gap may close. The 4f spins of Er are left out, since those electrons are held in the core. So these results are for the other spins alone. In the real crystal the 4f spins couple to those, which can change the order, its temperature and its magnons, most where the other spins' own couplings are weak.", "All of one atom's couplings add up to: Ni1 +64.3, Ni2 +99.7 meV. The model fades them out between 7 and 14 Å, and each sum is of the faded ones, though the chief couplings are given whole.", "In the model this order is stable against every small turn, so no spiral, canting or other order lies lower.", "The magnons are from linear spin-wave theory without anisotropy. Their stiffness is the geometric mean of three principal values that run from 170 to 290 meV Å².", "The response is on a k-mesh of 140 points, with a smearing of 0.05 eV.", "With the same couplings, quantum spins that all had one S would have mean-field and Curie–Weiss temperatures (S + 1)/S times as large as these classical ones. But the model's moments differ in size, and if the real spins do too, no such factor holds.", "For Cr, Mn, Fe and Ni, r²SCAN's couplings are usually too strong (judging by Alaei et al., arXiv:2504.15764). Classical spins order too low, which partly hides that in the temperature.", "The remaining notes are on the crystal's structure and ground state.", "The ground state's band gap isn't given, since it didn't pass our checks."]}, "run_times": {"this_property": ["Our DFT code, r²SCAN single point (20 atoms, 72 k-points, spin-polarised, light settings): 9 s on 16 vCPUs (AMD EPYC).", "Our DFT code, r²SCAN single point with exchange couplings (20 atoms, 140 k-points, spin-polarised): 1.9 min on 16 vCPUs (Intel Xeon).", "UppASD, classical Heisenberg Monte Carlo temperature scan with the model's ground state and spin waves (4 spins and 452 couplings per cell, supercells of some thousands of spins): 2.8 min on 2 vCPUs (AMD EPYC).", "Together these used 39 vCPU-minutes."]}}